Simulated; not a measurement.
{"formula": "Hf6AlN", "space_group": "R-3", "property": "Bader charges", "method": {"name": "r²SCAN, with Bader's analysis of the density", "program": "our DFT code", "known_error": "In our tests on over 100 crystals, our DFT code's and VASP's mean charges of an element differed by 0.01 e in the median, and by about 0.3 e at most, in perchlorates, where our DFT code's match a calculation with all the electrons."}, "notes": ["A Bader charge is not an oxidation state: in a salt it's usually smaller, and in an alloy it also counts how the atoms share the space.", "Our own script averages the atoms' charges, and gives any maximum of the density on a bond between two like atoms of a non-metal or metalloid to those atoms.", "Electrons between the atoms, as in an electride, count as an atom's unless the density has a maximum there.", "The values leave out spin–orbit coupling."], "values": {"mean_charges_e": {"Hf": 0.5, "Al": -0.91, "N": -2.07}, "mean_basin_volumes_Å3": {"Hf": 19.8, "Al": 22.4, "N": 11.9}}, "structure": {"cell": {"a": 8.365, "c": 7.561}, "sites": [["Hf", "18f", 0.0733, 0.2496, 0.6623], ["Al", "3a", 0, 0, 0], ["N", "3b", 0, 0, 0.5]], "relaxed_in": "r²SCAN", "starting_structure": "a calculated one from the Alexandria database"}, "ground_state": {"method": "r²SCAN", "program": "our DFT code", "energy_above_hull_meV_per_atom": 102, "magnetic_order": "none"}, "run_times": {"this_property": ["Our DFT code, r²SCAN single point with Bader charges (8 atoms, 686 k-points): 57 s on 4 vCPUs (AMD EPYC)."]}}